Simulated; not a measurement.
{"formula": "(ClO2)RhF5", "space_group": "P2_1/c", "property": "relaxed structure and formation energy", "method": {"name": "r²SCAN+rVV10", "program": "dft", "known_error": "On crystals of molecules or chains in our tests, it missed measured formation enthalpies by 0.07 eV per atom and volumes by 3% on average; but in 131 F-rich crystals, r²SCAN+rVV10, mostly without a U, made every volume smaller than the measured one, by 6% on average. Its competing phases and elements may have used any of our builds. Put on one zero, their energies agreed within 0.13 meV per atom in nine of ten, but about one magnetic run in fifty ended in another state."}, "notes": ["A learned potential took the relaxation's first steps, and DFT finished it. No distortion of lower symmetry was looked for, except any that an order of spins or orbitals brings, so the crystal may be unstable against one.", "The hull is built from a list of measured and predicted phases of these elements, in the same method. Most of those were relaxed by a learned potential and then loosely by DFT, which in a few left the potential's cell as it was.", "In our tests the cohesive energies of 22 transition metals missed by 0.4 eV per atom on average, and a compound carries its elements' errors in proportion.", "A label such as O1 counts that element's sites, in the structure's order.", "The formation energy is relative to fcc Rh, Cl₂ molecules, O₂ molecules and F₂ molecules.", "Our list of phases has no other structure of this formula, so none was compared.", "Without a U, the gap in r²SCAN+rVV10 of a compound with moments on an open d shell can be several times too narrow.", "The calculation leaves out spin–orbit coupling, which is strong on Rh, and can change or remove the moments, and with them the order and any gap.", "r²SCAN+rVV10 can choose the wrong magnetic order, or give one to a crystal that really has none."], "caution": "Some of these results are doubtful; see the notes after them.", "values": {"formation_energy_eV_per_atom": -1.093, "energy_above_hull_meV_per_atom": 0, "cohesive_energy_eV_per_atom": 3.01, "band_gap_eV": 0.46, "gap_is_direct": false, "least_direct_gap_eV": 0.48, "density_g_per_cm3": 3.78, "volume_Å3_per_atom": 12.97, "magnetic_order": "ferromagnetic", "kind_of_order_is_decided_in_this_method": false, "net_moment_μB_per_formula_unit": 1.0, "dimensions_of_bonding": 1, "is_polar": false, "nearest_neighbours_Å": {"Cl–O": 1.42, "Rh–F": 1.85}, "neighbours": {"Rh": "6 F at 1.85 to 2.00 Å [RhF₆ octahedron, angles 88 to 94°]", "Cl": "2 O at 1.42 Å (116° apart) and 1 F at 2.27 Å", "O1 and O2": "1 Cl at 1.42 Å", "F1, F3 and F5": "1 Rh at 1.85 to 1.90 Å", "F2": "2 Rh at 1.97 and 2.00 Å (130° apart)", "F4": "1 Rh at 1.92 Å and 1 Cl at 2.27 Å (Rh–F–Cl 145°)"}, "shortest_distances_of_other_pairs_Å": {"Rh–Rh": 3.61}, "lowest_mixture_of_other_formulas": [{"formula": "(ClO2)RhF6", "space_group": "P2/c", "share_of_atoms": 0.617, "formation_energy_eV_per_atom": -1.085, "structure_is_from": "OQMD"}, {"formula": "RhF3", "space_group": "R-3c", "share_of_atoms": 0.148, "formation_energy_eV_per_atom": -1.832, "structure_is_from": "the Materials Project"}, {"formula": "RhCl4F6", "space_group": "P2_1/c", "share_of_atoms": 0.136, "formation_energy_eV_per_atom": -1.047, "structure_is_by_analogy": true}, {"formula": "O2", "space_group": "C2/m", "share_of_atoms": 0.099, "formation_energy_eV_per_atom": -0.068, "structure_is_from": "the Materials Project"}], "energy_above_that_mixture_meV_per_atom": -3}, "structure": {"cell": {"a": 7.355, "b": 4.986, "c": 14.299, "beta": 117.1}, "sites": [["Rh", "4e", 0.0733, 0.0026, 0.3521], ["Cl", "4e", 0.3084, 0.4975, 0.5987], ["O", "4e", 0.3857, 0.1457, 0.1949], ["O", "4e", 0.4533, 0.6409, 0.5784], ["F", "4e", 0.0441, 0.6939, 0.4176], ["F", "4e", 0.1042, 0.1606, 0.7884], ["F", "4e", 0.1686, 0.6403, 0.1485], ["F", "4e", 0.25, 0.1435, 0.4886], ["F", "4e", 0.303, 0.6319, 0.8464]], "relaxed_in": "r²SCAN+rVV10", "before_relaxation": {"source": "a guess, made by putting other elements into another crystal's structure, and relaxing or resizing it with learned potentials", "space_group": "P2_1/c", "cell": {"a": 7.378, "b": 5.095, "c": 14.699, "beta": 116.37}, "sites": [["Rh", "4e", 0.067, 0.0019, 0.3484], ["Cl", "4e", 0.2991, 0.5195, 0.5987], ["O", "4e", 0.3797, 0.1239, 0.1914], ["O", "4e", 0.4408, 0.66, 0.5764], ["F", "4e", 0.0432, 0.6955, 0.4128], ["F", "4e", 0.0976, 0.1666, 0.7846], ["F", "4e", 0.1808, 0.6236, 0.154], ["F", "4e", 0.2234, 0.1505, 0.4767], ["F", "4e", 0.299, 0.6277, 0.8446]]}}, "notes_on_the_results": {"notes": ["Through its 6 F, Rh shares corners with 2 Rh (Rh–F–Rh 130°) and 1 Cl. Through its 2 O and 1 F, Cl shares a corner with 1 Rh.", "The strongest bonds, judged by their lengths, form chains and separate ClO₂ groups, and the shortest contact between those is Cl–F at 2.27 Å.", "The relaxed crystal is itself among the listed phases, one built by analogy with a form of SnClO₂F₅.", "The magnetic order is undecided, since the lowest states are too close to rank with confidence.", "The gap depends on the order: in r²SCAN+rVV10 and on the same k-points, another state, with opposed spins and no net moment, has a gap that is 0.05 eV wider.", "The band gap is indirect, from the zone-boundary point k = (0.5, 0, 0) to a point near k = (0.03, 0.15, −0.08). Both edges of the gap belong to the minority spin. The least direct gap within one spin lies at the zone-boundary point k = (0.5, 0, 0). Here k is in the reciprocal axes of the conventional cell."]}, "run_times": {"relaxation_and_ground_state": ["The learned potential PET-MAD, first guess at the structure, which DFT may not use (36 atoms): 16 s on 4 vCPUs (Intel Xeon).", "r²SCAN+rVV10 single point, 21 runs: from 12 s (36 atoms, 30 k-points, light settings) to 39 s (72 atoms, 16 k-points, spin-polarised, light settings) on 16 vCPUs, summing to 8.2 min.", "r²SCAN+rVV10 relaxation, 6 runs (spin-polarised): from 45 s (36 atoms, 96 k-points, 2 steps) to 4.4 min (36 atoms, 96 k-points, 3 steps) on 16 vCPUs (Intel Xeon), summing to 14 min.", "r²SCAN+rVV10 single point with band energies, 2 runs (36 atoms, 96 k-points, spin-polarised): 1.7 min (bands at 25 k-points) and 2.1 min (bands at 111 k-points) on 16 vCPUs (Intel Xeon).", "Together these used 6.9 vCPU-hours."]}}